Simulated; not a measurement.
{"formula": "YNiAl2", "space_group": "Pnma", "property": "electric field gradients and quadrupole couplings", "method": {"name": "r²SCAN", "program": "our DFT code", "known_error": "In our tests on 74 crystals, 83 quadrupole couplings of various elements lay typically 10% from the measured ones, and within 25% four times in five, though small ones can be far off."}, "notes": ["The gradients are for atoms at rest. Vzz is the tensor's principal value of largest size. A coupling is the size of eQVzz/h, for the isotope's tabulated quadrupole moment Q (Stone, IAEA, INDC(NDS)-0833, 2021). A site's number counts its element's sites in the structure's order."], "caution": "Some of these results are doubtful; see the notes after them.", "structure": {"cell": {"a": 15.036, "b": 6.813, "c": 5.512}, "sites": [["Y", "4c", 0.1046, 0.25, 0.2257], ["Y", "4c", 0.3619, 0.25, 0.5221], ["Ni", "4c", 0.183, 0.25, 0.7573], ["Ni", "4c", 0.4284, 0.25, 0.0076], ["Al", "8d", 0.0425, 0.0578, 0.7122], ["Al", "8d", 0.2109, 0.5551, 0.5247]], "relaxed_in": "r²SCAN", "starting_structure": "a calculated one from the Alexandria database"}, "values": {"sites": {"Y1": {"Vzz_1e21_V_per_m2": -8.23, "asymmetry": 0.73}, "Y2": {"Vzz_1e21_V_per_m2": -7.69, "asymmetry": 0.89}, "Ni1": {"Vzz_1e21_V_per_m2": 3.7, "asymmetry": 0.17, "isotope": "61Ni", "quadrupole_coupling_size_MHz": 14.5, "highest_NQR_line_MHz": 7.27}, "Ni2": {"Vzz_1e21_V_per_m2": 2.93, "asymmetry": 0.09, "isotope": "61Ni", "quadrupole_coupling_size_MHz": 11.5, "highest_NQR_line_MHz": 5.75}, "Al1": {"Vzz_1e21_V_per_m2": 2.18, "asymmetry": 0.48, "Vzz_axis": "at 63° to its shortest bond (to Ni)", "isotope": "27Al", "quadrupole_coupling_size_MHz": 7.74, "highest_NQR_line_MHz": 2.23}, "Al2": {"Vzz_1e21_V_per_m2": 2.14, "asymmetry": 0.34, "Vzz_axis": "at 79° to its shortest bond (to Ni)", "isotope": "27Al", "quadrupole_coupling_size_MHz": 7.57, "highest_NQR_line_MHz": 2.22}}}, "ground_state": {"method": "r²SCAN", "program": "our DFT code", "energy_above_hull_meV_per_atom": 29, "magnetic_order": "none"}, "notes_on_the_results": {"notes": ["By Löwdin's projections, Al1's p orbital along the axis of Vzz holds 0.77 electrons, and the two across it 0.84 each on average; Al2's p orbital along the axis of Vzz holds 0.76 electrons, and the two across it 0.84 each on average. These counts move charge from anions to cations, so they compare only between sites with like neighbours, and to about 0.03 electron. In our tests an imbalance of under 0.2 electron followed the gradient poorly.", "The gradient at Ni1 and Ni2 is less sure than the known error says. In our repeats of gradients over 0.3 × 10²¹ V/m² that passed our other checks, our DFT code's and VASP's sizes differed by over a quarter at 17 of 48 sites of Ni and 12 of 44 of Ir, against 4% of all others.", "At Y1, Y2, Ni1 and Ni2, a coarser mesh of k-points may change the gradient by up to a quarter, or by 0.04 × 10²¹ V/m² where it is small.", "Where the asymmetry is near 1, Vzz's sign and axis say little.", "The remaining notes are on the crystal's structure and ground state.", "The crystal lies 29 meV per atom above another structure of this formula, one from the Materials Project in space group Cmcm."]}, "run_times": {"this_property": ["Our DFT code, r²SCAN single point with electric field gradients, 2 runs (32 atoms): 29 s (100 k-points) and 43 s (192 k-points) on 16 vCPUs (Intel Xeon).", "Our DFT code, r²SCAN single point (32 atoms, 180 k-points): 25 s on 16 vCPUs (AMD EPYC).", "Together these used 26 vCPU-minutes."]}}